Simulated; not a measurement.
{"formula": "LaYCoCu", "space_group": "Amm2", "property": "magnetic ground state among collinear orders", "method": {"name": "r²SCAN", "program": "dft", "known_error": "On metals of V to Ni other than oxides and halides in our tests, it told rightly whether a magnet has a net moment or is an antiferromagnet in 82 of 96, made strong magnets' net moments 14% too large on average, and gave moments to 13 of 22 that have no magnetic order. Its competing phases and elements may have used any of our builds. Put on one zero, their energies agreed within 0.13 meV per atom in nine of ten, but about one magnetic run in fifty ended in another state."}, "notes": ["The moments are spins alone, and a site's is that within a sphere whose radius is about 0.4 of its atom's shortest bond.", "The polarisation is averaged over about 0.1 eV.", "Moments that are too large can reverse the polarisation's sign, as they do in iron.", "r²SCAN puts the magnetic metals Cr, Fe and Co too low in energy beside many of their compounds, so one that has been made can seem unstable, most of all where that element is among its competing phases.", "In our tests r²SCAN made most magnetic metals' net moments too large, a few by over half. A weak moment can be several times too large, and even a large one may not be real."], "caution": "Some of these results are doubtful; see the notes after them.", "structure": {"cell": {"a": 4.461, "b": 3.806, "c": 10.642}, "sites": [["La", "2a", 0, 0, 0], ["Y", "2b", 0.5, 0, 0.2762], ["Co", "2b", 0.5, 0, 0.5752], ["Cu", "2a", 0, 0, 0.7101]], "relaxed_in": "r²SCAN", "starting_structure": "a calculated one from the Alexandria database"}, "values": {"magnetic_order": "ferromagnetic", "kind_of_order_is_decided_in_this_method": true, "net_moment_μB_per_formula_unit": 0.45, "magnetisation_T": 0.058, "site_moments_μB": {"La": -0.15, "Y": -0.15, "Co": 1.4}, "spin_polarisation_at_fermi_level_percent": 13, "list_of_orders": [{"order": "parallel spins", "energy_meV_per_magnetic_atom": 0}, {"order": "spins opposed in none of the Co–Co pairs at 3.81 Å, none at 4.45 Å and all at 5.66 Å", "energy_meV_per_magnetic_atom": 2.5}, {"order": "spins opposed in none of the Co–Co pairs at 3.81 Å, half at 4.45 Å and none at 5.66 Å", "energy_meV_per_magnetic_atom": 7.9}, {"order": "spins opposed in none of the Co–Co pairs at 3.81 Å, all at 4.45 Å and none at 5.66 Å", "energy_meV_per_magnetic_atom": 19.0}, {"order": "spins opposed in all of the Co–Co pairs at 3.81 Å, none at 4.45 Å and half at 5.66 Å", "energy_meV_per_magnetic_atom": 94}]}, "ground_state": {"method": "r²SCAN", "program": "dft", "energy_above_hull_meV_per_atom": 100}, "notes_on_the_results": {"notes": ["By their coarse meshes of k-points, the list's energies can be several meV off.", "This is the lowest state found from eight collinear starts. The list's distances and energies, per Co, are from rougher runs with fewer k-points, on the structure relaxed from parallel spins. With the full k-points, and relaxed only where that promised a gain, the best other state lies 4.5 meV per Co higher. The list leaves out further states, from +35 up."]}}